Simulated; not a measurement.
{"formula": "Ba4SrSn3O12", "space_group": "Im-3m", "property": "band gap", "method": {"name": "HSE06, without phonons or spin–orbit coupling", "program": "The DFT code, with its own PAW data", "known_error": "We have no test on such magnets, and in our tests on 44 magnetic insulators of 3d metals HSE06 missed the measured gap by 0.7 eV on average."}, "notes": ["HSE06 with spin–orbit coupling isn't set up here for magnets.", "Spin–orbit coupling, which is left out, may change this gap.", "The remaining notes are on the crystal's structure and ground state.", "r²SCAN can give a metal moments that are too large, or that the real one lacks, and can choose the wrong order."], "caution": "The crystal's structure or ground state is in some doubt; see the notes after the results.", "structure": {"cell": {"a": 8.549}, "sites": [["Ba", "8c", 0.25, 0.25, 0.25], ["Sr", "2a", 0, 0, 0], ["Sn", "6b", 0, 0.5, 0.5], ["O", "12d", 0.25, 0, 0.5], ["O", "12e", 0.2718, 0, 0]], "relaxed_in": "r²SCAN", "starting_structure": "a calculated one from the Alexandria database"}, "values": {"band_gap_eV": 0.2, "gap_type": null, "least_direct_gap_eV": null, "band_gap_with_spin_orbit_eV": null, "sizes_of_the_largest_moments_within_atomic_spheres_μB": {"O": 0.4}}, "ground_state": {"method": "r²SCAN", "program": "dft", "energy_above_hull_meV_per_atom": 126, "band_gap_eV": 0.0, "band_gap_with_spin_orbit_eV": 0.0, "magnetic_order": "ferromagnetic", "kind_of_order_is_decided_in_this_method": false}, "notes_on_the_results": {"notes": ["By itself the majority spin has a gap of 4.76 eV, and the minority spin one of 0.20.", "The band edges were sought over the whole zone, but the least direct gap wasn't.", "HSE06's state is the lowest that the DFT code found in a search among other orbitals, spin states and valences, in the ground state's cell and magnetic order.", "It lies 4.2 meV per atom below the state that HSE06 reaches without a search, which has no gap.", "Atoms of O whose moments are alike in size in r²SCAN, at about 0.19 μB, have from 0.17 to 0.40 μB in it.", "Its electrons have less symmetry than the structure, which wasn't relaxed in that state.", "A distortion would probably widen the gap.", "The search can miss a lower state, and doesn't try orders of the charges or orbitals that need a larger cell.", "The gap is from a k-mesh of 64 points, and is 4% narrower on one of 216.", "The remaining notes are on the crystal's structure and ground state.", "The magnetic order is undecided, since the lowest states are too close to rank with confidence.", "The ground state's Fermi level lies about 0.3 eV below a gap of about 3.6 eV, with 2 holes between them for every 20 atoms. The crystal's carriers and moments are those of holes in its anions' p bands. A functional without exact exchange spreads such holes too far, and so can a hybrid on the same symmetric structure. A real crystal would probably trap them, on single anions or in bonds between two, and not be a magnetic metal."]}, "run_times": {"this_property": ["HSE06 single point (20 atoms, 4×4×4 k-mesh, spin-polarised): 2.1 min on 16 vCPUs (Intel Xeon).", "HSE06 search for a lower state of the electrons (20 atoms, 4×4×4 k-mesh, spin-polarised): 33 min on 16 vCPUs (Intel Xeon).", "HSE06 single point with a search for the band edges (20 atoms, 4×4×4 k-mesh, spin-polarised): 5.2 min on 16 vCPUs (Intel Xeon).", "HSE06 single point with a search for the band edges, on a denser k-mesh (20 atoms, 6×6×6 k-mesh, spin-polarised): 13 min on 16 vCPUs (Intel Xeon).", "Together these used 14 vCPU-hours."]}}